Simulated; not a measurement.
{"formula": "U2N2Se", "space_group": "P-3m1", "property": "surface energy and work function", "of": {"face": "(1 0 -1 0)", "termination": "half a plane of Se, with UN at 1.11 Å beneath it as cut"}, "method": {"name": "r²SCAN on a slab", "program": "dft", "known_error": "In our r²SCAN tests on four faces of Fe and Ni, work functions were 0.25 to 1.0 eV too low, and Fe's mean surface energy matched measurement; other magnets' are untested."}, "notes": ["The slab was started in the crystal's magnetic order, and no other was tried at the face.", "Its f electrons can settle in other orbitals than the crystal's, which isn't checked directly. In our tests that moved a metal's surface energy by about 0.1 J/m², and made an oxide's far too high.", "The surface stress is rough: in our test on one face of a metal, it went from 0.8 to 1.9 N/m with the mesh and the thickness.", "The moments are sizes, for each element's outermost atoms, however deep those lie. Each is within a sphere whose radius is about 0.4 of its atom's shortest bond, so a change in that bond at the face changes the value by that alone.", "The cut leaves half of one plane on each side, and a face that ends in a whole plane can have very different values.", "The cut breaks 11.1 U–Se (3.04 Å) and 7.4 U–N (2.28 Å) bonds per nm², for the two new faces together.", "The slab is bare and stoichiometric. A learned potential (PET-OMat) chose its cut and starting positions, from which r²SCAN relaxed it. A reconstruction may have been missed, and no other thickness was tried.", "The values leave out spin–orbit coupling.", "The remaining notes are on the crystal's structure and ground state.", "A partly filled 5f shell has several states in r²SCAN, and a calculation can end in one that is up to 0.1 eV per atom above the lowest, with another gap and another ranking of the magnetic orders. In our tests, r²SCAN's volumes for metals with moments on uranium ran from 4% too small to 7% too large. In our tests against measurement, r²SCAN bound U₂N₃ too strongly, by 0.12 to 0.15 eV per atom, though it had UN's formation energy right.", "DFT can miss strong correlation in the 5f bands of uranium, so the real states at the Fermi level may be quite different.", "r²SCAN can give a metal moments that are too large, or that the real one lacks, and can choose the wrong order."], "caution": "The crystal's structure or ground state is in some doubt; see the notes after the results.", "values": {"surface_energy_J_per_m2": 1.27, "work_function_eV": 3.42, "tensile_surface_stress_averaged_over_directions_N_per_m": -0.2, "outer_atoms_move_out_from_slab_middle_A": {"Se": 0.01}, "moment_within_spheres_of_topmost_atoms_μB": {"U": 1.52}, "their_moment_within_spheres_in_the_crystal_μB": {"U": 1.55}}, "structure": {"cell": {"a": 3.841, "c": 7.009}, "sites": [["U", "2d", "1/3", "2/3", 0.2975], ["N", "2d", "1/3", "2/3", 0.6263], ["Se", "1a", 0, 0, 0]], "relaxed_in": "r²SCAN", "starting_structure": "a calculated one from the Materials Project", "slab": {"atoms": 40, "thickness_A": 13.3, "surface_cell": {"a": 3.84, "b": 14.02, "gamma": 90.0}}}, "ground_state": {"method": "r²SCAN", "program": "dft", "energy_above_hull_meV_per_atom": 0, "magnetic_order": "antiferromagnetic"}, "notes_on_the_results": {"notes": ["Another cut of this face gives 1.19 J/m².", "The remaining notes are on the crystal's structure and ground state.", "Learned potentials relaxed some other structures of this formula and put them higher, and DFT didn't calculate them, so one may still be lower.", "The ground state's moments on uranium are the spins alone, without the orbital moments that spin–orbit coupling brings. The real moments on uranium, and their order, may be quite different, and in many such metals they vanish."]}, "run_times": {"this_property": ["The learned potential PET-OMat, first guess at the structure, which DFT may not use (10 atoms): 6 s on 4 vCPUs (Intel Xeon).", "The learned potential PET-OMat, screening and relaxations of candidate slabs, 3 runs (at most 96 atoms): from 18 s (1 face) to 78 s (13 faces) on 16 vCPUs, summing to 2.1 min.", "r²SCAN relaxation in a fixed cell, 5 runs (spin-polarised, cell with vacuum): from 31 s (10 atoms, 100 k-points, 5 steps) to 9.4 min (40 atoms, 30 k-points, 7 steps) on 16 vCPUs (Intel Xeon), summing to 22 min.", "r²SCAN single point, 9 runs (spin-polarised): from 25 s (10 atoms, 1,125 k-points) to 7.5 min (40 atoms, 60 k-points, cell with vacuum) on 16 vCPUs (Intel Xeon), summing to 32 min.", "Together these used 15 vCPU-hours.", "These runs were for 5 cuts of its faces together."]}}